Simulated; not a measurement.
{"formula": "Ti3RhAl2N", "space_group": "Fd-3m", "property": "relaxed structure and formation energy", "method": {"name": "r²SCAN", "program": "dft", "known_error": "On alloys and other crystals with few anions or none in our tests, it missed measured formation enthalpies by 0.05 eV per atom and volumes by 1.5% on average. Its competing phases and elements may have used any of our builds. Put on one zero, their energies agreed within 0.13 meV per atom in nine of ten, but about one magnetic run in fifty ended in another state."}, "notes": ["A learned potential took the relaxation's first steps, and DFT finished it. No distortion of lower symmetry was looked for, except any that an order of spins or orbitals brings, so the crystal may be unstable against one.", "The hull is built from a list of measured and predicted phases of these elements, in the same method. Most of those were relaxed by a learned potential and then loosely by DFT, which in a few left the potential's cell as it was.", "In our tests the cohesive energies of 22 transition metals missed by 0.4 eV per atom on average, and a compound carries its elements' errors in proportion.", "The states at the Fermi level are averaged over about 0.1 eV.", "Our list of phases has no other structure of this formula, so none was compared."], "structure": {"origin_choice": 2, "cell": {"a": 11.47}, "sites": [["Ti", "48f", 0.442, 0.125, 0.125], ["Rh", "16c", 0, 0, 0], ["Al", "32e", 0.2094, 0.2094, 0.2094], ["N", "16d", 0.5, 0.5, 0.5]], "relaxed_in": "r²SCAN", "before_relaxation": {"source": "a guess, made by putting other elements into another crystal's structure, and relaxing or resizing it with learned potentials", "space_group": "Fd-3m", "origin_choice": 2, "cell": {"a": 11.462}, "sites": [["Ti", "48f", 0.4403, 0.125, 0.125], ["Rh", "16c", 0, 0, 0], ["Al", "32e", 0.2095, 0.2095, 0.2095], ["N", "16d", 0.5, 0.5, 0.5]]}}, "values": {"formation_energy_eV_per_atom": -1.148, "energy_above_hull_meV_per_atom": 0, "cohesive_energy_eV_per_atom": 5.64, "band_gap_eV": 0.0, "states_at_fermi_level_per_eV_per_atom": 0.55, "unenhanced_sommerfeld_coefficient_mJ_per_K2_per_mol_of_atoms": 1.3, "density_g_per_cm3": 5.54, "volume_Å3_per_atom": 13.47, "magnetic_order": "none", "dimensions_of_bonding": 3, "is_polar": false, "nearest_neighbours_Å": {"Ti–N": 2.13, "Rh–Al": 2.49}, "neighbours": {"Ti": "2 N at 2.13 Å (144° apart), 4 Al (2 at 2.69 and 2 at 3.00 Å), 8 Ti (4 at 2.97 and 4 at 3.07 Å) and 2 Rh at 2.99 Å", "Rh": "6 Al at 2.49 Å and 6 Ti at 2.99 Å [icosahedron]", "Al": "3 Rh at 2.49 Å, 6 Ti (3 at 2.69 and 3 at 3.00 Å) and 3 Al at 2.74 Å", "N": "6 Ti at 2.13 Å [NTi₆ octahedron]"}, "lowest_mixture_of_other_formulas": [{"formula": "Ti2AlN", "space_group": "P6_3/mmc", "share_of_atoms": 0.571, "formation_energy_eV_per_atom": -1.288, "structure_is_from": "the Materials Project"}, {"formula": "Ti13Rh8Al9", "space_group": "R3m", "share_of_atoms": 0.306, "formation_energy_eV_per_atom": -0.801, "structure_is_by_analogy": true}, {"formula": "RhAl", "space_group": "Pm-3m", "share_of_atoms": 0.082, "formation_energy_eV_per_atom": -1.167, "structure_is_from": "the Materials Project"}, {"formula": "Rh2TiAl", "space_group": "I4/mmm", "share_of_atoms": 0.041, "formation_energy_eV_per_atom": -1.077, "structure_is_from": "OQMD"}], "energy_above_that_mixture_meV_per_atom": -27}, "notes_on_the_results": {"notes": ["The formation energy is relative to ω-Ti (lower in r²SCAN than its usual form), fcc Rh, fcc Al and N₂ molecules.", "The relaxed crystal is itself among the listed phases, one built by analogy with a form of Ti₃NiAl₂N.", "No lower state came from starting with parallel or opposed spins."]}, "run_times": {"relaxation_and_ground_state": ["The learned potential PET-MAD, first guess at the structure, which DFT may not use (28 atoms): 11 s on 4 vCPUs (AMD EPYC).", "r²SCAN single point, 4 runs (28 atoms): from 13 s (108 k-points, light settings) to 19 s (6×6×6 k-mesh) on 4 vCPUs (Intel Xeon), summing to 62 s.", "r²SCAN single point, 9 runs (spin-polarised, light settings): from 7 s (28 atoms, 5×5×5 k-mesh) to 46 s (56 atoms, 54 k-points) on 16 vCPUs, summing to 2.9 min.", "r²SCAN relaxation (28 atoms, 5×5×5 k-mesh, 5 steps): 10 s on 16 vCPUs (AMD EPYC).", "r²SCAN single point with band energies (28 atoms, 5×5×5 k-mesh, bands at 29 k-points): 11 s on 16 vCPUs (AMD EPYC).", "Together these used 56 vCPU-minutes."]}}